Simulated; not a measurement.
{"material": "amorphous SiO₂/largely crystalline HfO₂ with an oxide layer of 75% Nb and 25% Mo", "family": "dipole layers between amorphous silica and largely crystalline hafnia", "design": {"dopant": "Mo", "codopant": "Nb", "share": 75}, "added_cations_1e14_per_cm2": {"Mo": 1.81, "Nb": 5.44}, "method": "Learned potentials made this structure. NEP89 quenched the two films, and PET-MAD relaxed them, and then, with every mass set to 25 u, melted the middle of the stack at 5000 K, held it at 3200 K for 4.5 ps, cooled it to 1400 K in 9 ps and then to 100 K, and relaxed it. r²SCAN at 500 eV (PAW, Γ point, dipole correction) then relaxed it for up to 12 steps, towards 0.12 eV/Å. Atoms tagged 0 stayed where the potentials put them, and those tagged 2 moved as one body. The undoped stacks' and crystalline oxides' values were calculated beforehand in the DFT code, with the same PAW files. A threshold shift is the vacuum step of a blank, which is the same stack with a layer of HfO₂, less this stack's.", "check_against_measurements": "This method missed its check: for six elements, differences between mean shifts were 0.32 V off, where 0.25 was allowed and predicting no change gives 0.44. That supports a large change's direction, and not its size. The other quantities are unchecked. No measured shift was compared for Mo. No measured shift was compared for Nb.", "limits": "There is no silicon channel, gate metal or fixed charge, and the layer was put at the interface by hand. The potentials have no explicit long-range electrostatics. PET-MAD's energies favour large dipoles more than r²SCAN's do, so it probably exaggerates differences between layers. The slab's free faces can set its gap. The melt's height is fixed by an assumed volume for each oxide, which the added thickness mostly repeats.", "note": "This is one small glass. Its step scatters from glass to glass by 0.6 to 1.2 V, depending on the layer, so only the mean of many is a prediction. A state's shares are as the DFT code divides it among the atoms, and another division would give other shares.", "zero_of_the_shifts": "The blank only adds HfO₂ to HfO₂, which should shift nothing, yet its vacuum step lies 0.26 ± 0.05 V from that of the stack with no layer, for an unknown cause. So the zero of these shifts is unsure by about that much, and those from the blank were mostly more negative than the measured ones. This layer's mean shift is negative from the blank and positive from the stack with no layer, so the calculation doesn't show which way it moves a threshold.", "threshold_shift_of_all_cells_V": {"mean": -0.178, "standard_error": 0.065, "cells": 124, "mean_from_the_stack_with_no_layer": 0.084}, "r2SCAN": {"vacuum_step_hafnia_less_silica_eV": -0.446, "slab_gap_eV": 2.565, "highest_filled_state_shares": {"Si": 0.0, "O": 0.95, "Hf": 0.05, "Nb": 0.0, "Mo": 0.0}, "lowest_empty_state_shares": {"Si": 0.01, "O": 0.4, "Hf": 0.04, "Nb": 0.01, "Mo": 0.54}, "threshold_shift_V": -1.337, "largest_force_left_eV_per_angstrom": 0.107, "dopants": {"Mo": {"effective_coordination_number": 3.67, "oxygen_bond_angstrom": 1.767, "share_of_its_oxygens_on_Si": 0.25, "share_of_its_oxygens_on_Hf": 0.25}, "Nb": {"effective_coordination_number": 4.35, "oxygen_bond_angstrom": 1.908, "share_of_its_oxygens_on_Si": 0.17, "share_of_its_oxygens_on_Hf": 0.57}}, "Si_O_Si_bridges": 43, "oxygens_on_one_Si": 10, "O_O_bonds": 0}, "structure_from_the_learned_potentials": {"cell_angstrom": [10.5, 10.5, 30.0], "elements": "Si Si Si O O Si O Si O O O O O Si O Si O Si O O O Si O O Si O O O O O Si Si Si O Si Si O Si O O O O Si O Si O O O O O Si Si O O O Si Si O O O Si O O Si O O O O O O O O O O Hf O Hf Hf Hf O O Hf O O O O O O Hf Hf O Hf Hf O O Hf Hf O O Hf Hf Hf O O O Hf O Hf O Hf Hf O O O O O Hf O O Hf O O O O O O O O O O Hf O O O O O Hf O O Hf O O O Hf O O O O Nb Nb Nb O O O O Mo Nb Mo O O O O O O Nb Nb O O O O O O O", "tags": "01111111100001010101110111110010001100111110011111000000000100001001011121112222112112211221212212122121211122121112112211112121121122212122222111111111111111111111111111111", "positions_angstrom": [[6.223, 4.49, 6.514], [6.134, 4.17, 9.64], [8.569, 2.61, 10.622], [3.683, 3.626, 12.773], [10.442, 1.367, 16.521], [2.372, 5.952, 9.65], [1.127, 5.158, 8.912], [0.93, 8.955, 14.286], [9.805, 6.719, 13.256], [4.187, 0.811, 5.863], [7.568, 8.087, 5.965], [6.368, 3.982, 8.042], [7.666, 4.291, 5.766], [2.365, 1.052, 14.213], [9.73, 7.758, 7.446], [3.478, 3.516, 11.161], [4.166, 2.169, 8.058], [9.44, 8.088, 12.483], [9.373, 4.705, 7.7], [10.231, 8.41, 11.075], [2.769, 4.886, 10.78], [2.976, 0.711, 11.294], [4.89, 8.663, 6.318], [8.004, 1.71, 15.246], [6.444, 8.844, 11.657], [6.111, 5.741, 9.923], [6.885, 10.125, 10.791], [8.713, 2.142, 12.165], [3.679, 10.112, 8.157], [10.27, 10.38, 7.174], [7.442, 0.071, 9.333], [9.988, 9.17, 8.188], [6.169, 7.696, 6.774], [6.127, 0.39, 8.339], [5.347, 7.053, 9.427], [3.307, 4.926, 13.657], [9.416, 6.224, 5.417], [9.2, 7.764, 5.912], [9.898, 3.4, 10.126], [1.764, 5.197, 13.985], [3.234, 0.652, 12.914], [10.068, 9.27, 13.467], [1.178, 8.697, 10.382], [8.571, 9.499, 8.865], [10.389, 3.931, 8.713], [3.826, 6.525, 8.952], [8.292, 1.428, 9.565], [7.356, 3.641, 10.524], [1.966, 7.302, 10.458], [7.833, 8.171, 12.181], [9.216, 4.729, 6.07], [3.746, 9.859, 6.537], [6.428, 7.874, 8.398], [5.076, 3.48, 5.908], [2.205, 9.547, 5.996], [0.645, 10.102, 5.841], [0.906, 2.618, 6.171], [0.977, 9.071, 8.808], [0.717, 1.18, 5.369], [4.839, 3.426, 10.29], [3.995, 2.358, 6.437], [5.842, 6.102, 6.476], [2.51, 2.918, 6.045], [4.596, 0.791, 8.82], [4.338, 0.603, 10.411], [0.59, 2.769, 7.791], [10.373, 3.712, 5.494], [1.964, 9.987, 11.001], [10.183, 8.895, 5.146], [1.092, 2.051, 13.962], [2.499, 2.224, 10.933], [2.93, 1.854, 15.515], [9.812, 4.73, 23.032], [9.008, 6.156, 16.295], [1.109, 10.186, 19.508], [2.107, 8.316, 13.306], [1.063, 0.596, 23.325], [6.312, 8.504, 24.422], [2.808, 3.257, 24.424], [6.312, 9.978, 23.033], [5.959, 9.117, 19.438], [9.527, 2.261, 20.763], [6.312, 2.005, 22.84], [0.957, 6.108, 21.229], [1.981, 9.172, 17.88], [4.56, 1.961, 24.797], [1.062, 1.966, 24.798], [4.74, 3.578, 21.356], [6.25, 2.179, 20.762], [9.812, 3.259, 24.425], [2.813, 9.98, 23.039], [1.147, 4.728, 18.684], [6.309, 3.256, 24.424], [8.16, 6.179, 21.196], [1.062, 7.214, 24.798], [9.815, 8.508, 24.426], [0.761, 7.645, 17.599], [2.812, 2.008, 22.839], [6.971, 1.305, 19.01], [4.562, 0.594, 23.324], [4.56, 5.842, 23.318], [3.746, 2.063, 17.487], [6.315, 7.254, 22.835], [4.488, 6.5, 20.876], [8.058, 1.961, 24.796], [9.797, 7.307, 20.611], [7.985, 10.393, 17.444], [3.056, 2.136, 20.736], [8.063, 7.211, 24.791], [1.061, 5.847, 23.322], [6.612, 7.169, 20.394], [1.058, 4.408, 24.851], [4.583, 0.899, 21.223], [9.764, 0.682, 19.4], [2.019, 6.682, 18.969], [4.56, 4.402, 24.846], [0.097, 5.878, 14.936], [2.561, 4.042, 19.965], [9.818, 2.01, 22.841], [2.813, 8.506, 24.424], [3.992, 6.228, 12.836], [1.208, 1.05, 21.156], [6.37, 5.374, 19.328], [4.729, 2.628, 19.174], [8.06, 4.403, 24.847], [8.17, 8.645, 20.62], [9.814, 9.98, 23.038], [0.902, 8.701, 20.921], [4.407, 0.126, 17.396], [6.311, 4.728, 23.032], [2.507, 7.415, 20.806], [6.436, 5.69, 16.554], [4.563, 7.209, 24.791], [2.811, 7.257, 22.838], [9.823, 7.26, 22.838], [9.909, 6.032, 18.848], [8.061, 5.842, 23.32], [7.612, 7.291, 18.526], [2.809, 4.73, 23.036], [8.062, 0.592, 23.325], [4.564, 9.651, 24.849], [8.061, 9.652, 24.85], [1.064, 9.656, 24.854], [4.533, 4.711, 19.748], [5.447, 9.046, 12.95], [3.237, 9.188, 20.077], [4.154, 4.892, 15.027], [10.166, 3.864, 15.358], [7.378, 1.892, 17.118], [8.076, 5.672, 17.797], [4.675, 5.95, 16.52], [0.605, 7.916, 15.49], [8.059, 3.566, 17.619], [1.807, 3.239, 17.239], [7.935, 0.732, 21.162], [7.478, 2.385, 13.608], [4.308, 9.189, 18.516], [0.82, 2.599, 15.791], [7.892, 3.304, 20.824], [2.51, 1.215, 18.941], [4.21, 7.59, 15.187], [10.03, 8.718, 18.816], [5.677, 2.289, 16.67], [6.038, 1.626, 13.157], [8.098, 10.13, 19.3], [3.961, 7.952, 13.466], [1.1, 5.765, 16.775], [4.453, 7.477, 17.752], [3.994, 4.687, 17.708], [7.153, 4.035, 13.79], [5.361, 8.0, 10.746], [10.474, 3.444, 19.554], [1.716, 10.221, 14.87]]}, "structure_after_r2SCAN": {"cell_angstrom": [10.5, 10.5, 30.0], "elements": "Si Si Si O O Si O Si O O O O O Si O Si O Si O O O Si O O Si O O O O O Si Si Si O Si Si O Si O O O O Si O Si O O O O O Si Si O O O Si Si O O O Si O O Si O O O O O O O O O O Hf O Hf Hf Hf O O Hf O O O O O O Hf Hf O Hf Hf O O Hf Hf O O Hf Hf Hf O O O Hf O Hf O Hf Hf O O O O O Hf O O Hf O O O O O O O O O O Hf O O O O O Hf O O Hf O O O Hf O O O O Nb Nb Nb O O O O Mo Nb Mo O O O O O O Nb Nb O O O O O O O", "tags": "01111111100001010101110111110010001100111110011111000000000100001001011121112222112112211221212212122121211122121112112211112121121122212122222111111111111111111111111111111", "positions_angstrom": [[6.223, 4.49, 6.514], [6.146, 4.186, 9.641], [8.581, 2.595, 10.599], [3.782, 3.707, 12.788], [10.686, 1.586, 16.555], [2.378, 5.977, 9.674], [1.148, 5.161, 8.914], [1.059, 9.116, 14.249], [9.956, 6.861, 13.288], [4.187, 0.811, 5.863], [7.568, 8.087, 5.965], [6.368, 3.982, 8.042], [7.666, 4.291, 5.766], [2.523, 1.195, 14.226], [9.73, 7.758, 7.446], [3.495, 3.587, 11.194], [4.166, 2.169, 8.058], [9.537, 8.212, 12.523], [9.373, 4.705, 7.7], [10.281, 8.512, 11.094], [2.742, 4.94, 10.839], [3.014, 0.778, 11.298], [4.89, 8.663, 6.318], [8.216, 1.921, 15.235], [6.534, 8.908, 11.677], [6.186, 5.758, 9.929], [6.927, 10.186, 10.785], [8.76, 2.094, 12.12], [3.679, 10.112, 8.157], [10.27, 10.38, 7.174], [7.46, 0.096, 9.312], [9.988, 9.17, 8.188], [6.169, 7.696, 6.774], [6.127, 0.39, 8.339], [5.39, 7.064, 9.467], [3.492, 5.03, 13.682], [9.416, 6.224, 5.417], [9.2, 7.764, 5.912], [9.896, 3.424, 10.127], [1.957, 5.3, 14.054], [3.328, 0.733, 12.899], [10.171, 9.422, 13.468], [1.217, 8.755, 10.384], [8.571, 9.499, 8.865], [10.389, 3.931, 8.713], [3.866, 6.534, 9.011], [8.328, 1.448, 9.497], [7.336, 3.59, 10.524], [1.98, 7.345, 10.452], [7.927, 8.277, 12.229], [9.216, 4.729, 6.07], [3.746, 9.859, 6.537], [6.428, 7.874, 8.398], [5.076, 3.48, 5.908], [2.205, 9.547, 5.996], [0.645, 10.102, 5.841], [0.906, 2.618, 6.171], [0.977, 9.071, 8.808], [0.717, 1.18, 5.369], [4.814, 3.5, 10.262], [3.995, 2.358, 6.437], [5.842, 6.102, 6.476], [2.51, 2.918, 6.045], [4.596, 0.791, 8.82], [4.369, 0.645, 10.409], [0.59, 2.769, 7.791], [10.373, 3.712, 5.494], [2.009, 10.059, 10.968], [10.183, 8.895, 5.146], [1.265, 2.209, 13.977], [2.53, 2.288, 10.957], [3.135, 1.991, 15.5], [10.047, 5.08, 23.004], [9.209, 6.379, 16.293], [1.364, 10.479, 19.484], [2.189, 8.448, 13.243], [1.298, 0.945, 23.296], [6.547, 8.853, 24.393], [3.043, 3.606, 24.396], [6.547, 10.327, 23.004], [6.126, 9.342, 19.401], [9.768, 2.55, 20.729], [6.546, 2.354, 22.811], [1.186, 6.434, 21.199], [2.233, 9.461, 17.821], [4.795, 2.31, 24.769], [1.297, 2.315, 24.769], [4.982, 3.909, 21.317], [6.484, 2.512, 20.73], [10.046, 3.608, 24.396], [3.048, 10.33, 23.01], [1.378, 5.0, 18.659], [6.544, 3.605, 24.395], [8.394, 6.519, 21.166], [1.297, 7.563, 24.769], [10.05, 8.857, 24.398], [1.016, 7.923, 17.574], [3.047, 2.357, 22.81], [7.171, 1.588, 18.974], [4.796, 0.943, 23.295], [4.794, 6.191, 23.289], [3.978, 2.359, 17.462], [6.55, 7.603, 22.807], [4.709, 6.82, 20.851], [8.292, 2.31, 24.767], [10.03, 7.621, 20.591], [8.21, 10.658, 17.432], [3.293, 2.449, 20.708], [8.298, 7.56, 24.762], [1.296, 6.196, 23.293], [6.822, 7.496, 20.38], [1.293, 4.757, 24.822], [4.824, 1.226, 21.194], [10.0, 0.954, 19.371], [2.247, 6.978, 18.949], [4.795, 4.751, 24.817], [0.288, 6.044, 14.969], [2.785, 4.345, 19.955], [10.053, 2.359, 22.812], [3.047, 8.855, 24.396], [4.104, 6.316, 12.787], [1.436, 1.374, 21.115], [6.587, 5.702, 19.304], [4.956, 2.943, 19.146], [8.295, 4.752, 24.818], [8.388, 8.972, 20.583], [10.049, 10.33, 23.009], [1.138, 9.027, 20.919], [4.672, 0.42, 17.376], [6.546, 5.077, 23.004], [2.736, 7.736, 20.785], [6.648, 5.97, 16.548], [4.798, 7.558, 24.762], [3.045, 7.606, 22.809], [10.057, 7.609, 22.81], [10.138, 6.291, 18.84], [8.295, 6.192, 23.291], [7.873, 7.597, 18.502], [3.043, 5.079, 23.007], [8.296, 0.941, 23.296], [4.799, 10.0, 24.82], [8.295, 10.002, 24.821], [1.299, 10.005, 24.826], [4.747, 5.033, 19.72], [5.543, 9.172, 12.947], [3.446, 9.493, 20.022], [4.408, 5.025, 15.004], [10.331, 4.052, 15.389], [7.585, 2.181, 17.102], [8.309, 5.957, 17.827], [4.89, 6.178, 16.471], [0.783, 8.095, 15.47], [8.264, 3.839, 17.603], [2.054, 3.496, 17.182], [8.175, 1.058, 21.125], [7.607, 2.505, 13.6], [4.498, 9.453, 18.436], [1.033, 2.815, 15.786], [8.144, 3.614, 20.767], [2.758, 1.505, 18.91], [4.276, 7.715, 15.103], [10.309, 8.979, 18.8], [5.896, 2.608, 16.636], [6.108, 1.787, 13.282], [8.33, 10.442, 19.277], [4.046, 8.055, 13.382], [1.316, 6.008, 16.774], [4.647, 7.745, 17.644], [4.179, 4.963, 17.691], [7.366, 4.177, 13.664], [5.459, 8.019, 10.785], [10.714, 3.681, 19.467], [1.847, 10.366, 14.855]]}, "run_times": ["melt and quench of 2 cells with the learned potential PET-MAD, 64 runs (173 atoms): 2,499 to 8,274 s each on 4 vCPUs (AMD EPYC, Intel Xeon).", "r²SCAN relaxation, 127 runs (173 atoms): 129 to 1,338 s each on 16 vCPUs (AMD EPYC, Intel Xeon).", "HSE06 single point, 4 runs (173 atoms): 445 to 1,099 s each on 16 vCPUs (AMD EPYC, Intel Xeon)."]}